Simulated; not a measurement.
{"formula": "C12H21ClO3Sn2", "space_group": "P-1", "property": "Mössbauer parameters", "of": {"nucleus": "119Sn"}, "method": {"name": "r²SCAN+rVV10", "program": "dft", "known_error": "In our tests its isomer shifts missed 27 measured ones by 0.12 mm/s on average, and its splittings were typically a quarter off, and too large for tin(II)."}, "notes": ["The parameters are for atoms at rest. Velocities are for the γ ray of 23.87 keV. The splitting has the sign of eQVzz, for the excited level's tabulated quadrupole moment Q of −132 mb (Stone, IAEA, INDC(NDS)-0833, 2021). A site's number counts its element's sites in the structure's order.", "The isomer shift is against CaSnO₃ or SnO₂, from the density at the nucleus by a straight line that is fitted to the measured shifts of 27 sites. How well it ranks similar crystals hasn't been tested.", "Spin–orbit coupling is left out, which can move the gradients at and beside Sn. In our tests it moved some heavy elements' by next to nothing, and Bi's in Bi₂Se₃ by over half.", "The remaining notes are on the crystal's structure and ground state.", "In a crystal of molecules, the gap in r²SCAN+rVV10 was typically 35 to 45% narrower than by G₀W₀ in our tests."], "structure": {"cell": {"a": 8.951, "b": 9.415, "c": 10.163, "alpha": 111.01, "beta": 96.64, "gamma": 94.8}, "sites": [["Sn", "2i", 0.0386, 0.1965, 0.2215], ["Sn", "2i", 0.1603, 0.476, 0.5819], ["H", "2i", -0.0166, 0.3011, 0.6678], ["H", "2i", 0.0292, 0.9245, 0.2471], ["H", "2i", 0.0714, 0.9528, 0.6257], ["H", "2i", 0.0972, 0.4434, 0.8225], ["H", "2i", 0.1105, 0.2808, 0.009], ["H", "2i", 0.1592, 0.0472, 0.8085], ["H", "2i", 0.1734, 0.2763, 0.7173], ["H", "2i", 0.1467, 0.6552, 0.1515], ["H", "2i", 0.2144, 0.4111, 0.1765], ["H", "2i", 0.2736, 0.2276, 0.0896], ["H", "2i", 0.2849, 0.8789, 0.3894], ["H", "2i", 0.323, 0.7432, 0.6217], ["H", "2i", 0.3572, 0.5994, 0.461], ["H", "2i", 0.3513, 0.5622, 0.981], ["H", "2i", 0.4075, 0.0401, 0.2035], ["H", "2i", 0.3745, 0.2873, 0.8794], ["H", "2i", 0.4503, 0.6098, 0.6285], ["H", "2i", 0.4581, 0.7922, 0.9414], ["H", "2i", 0.4166, 0.012, 0.8494], ["H", "2i", 0.4238, 0.078, 0.6309], ["H", "2i", 0.4634, 0.3789, 0.7753], ["C", "2i", 0.053, 0.9945, 0.7366], ["C", "2i", 0.0978, 0.3601, 0.7156], ["C", "2i", 0.177, 0.2908, 0.1095], ["C", "2i", 0.2357, 0.8401, 0.9695], ["C", "2i", 0.2654, 0.7029, 0.1774], ["C", "2i", 0.3351, 0.8161, 0.2973], ["C", "2i", 0.3455, 0.6253, 0.5725], ["C", "2i", 0.3756, 0.6709, 0.0717], ["C", "2i", 0.3901, 0.8159, 0.0278], ["C", "2i", 0.4724, 0.9444, 0.1663], ["C", "2i", 0.4933, 0.8605, 0.2737], ["C", "2i", 0.4734, 0.2959, 0.8274], ["O", "2i", 0.014, 0.3845, 0.3939], ["O", "2i", 0.1668, 0.9466, 0.0333], ["O", "2i", 0.1758, 0.738, 0.8462], ["Cl", "2i", 0.2826, 0.2267, 0.4255]], "relaxed_in": "r²SCAN+rVV10", "starting_structure": "a measured one from the Crystallography Open Database"}, "values": {"sites": {"Sn1": {"isomer_shift_mm_per_s": 1.35, "quadrupole_splitting_mm_per_s": 3.87, "Vzz_1e21_V_per_m2": -45.5, "asymmetry": 0.4, "Vzz_axis": "at 89° to its shortest bond (to O)"}, "Sn2": {"isomer_shift_mm_per_s": 1.23, "quadrupole_splitting_mm_per_s": 3.43, "Vzz_1e21_V_per_m2": -38.8, "asymmetry": 0.64, "Vzz_axis": "at 87° to its shortest bond (to O)"}}, "mean_isomer_shift_mm_per_s": 1.29}, "ground_state": {"method": "r²SCAN+rVV10", "program": "dft", "energy_above_hull_meV_per_atom": 150, "magnetic_order": "none"}, "notes_on_the_results": {"notes": ["By Löwdin's projections, Sn1's valence shell holds 1.05 s and 1.53 p electrons, of which the p orbital along the axis of Vzz holds 0.66 electrons, and the two across it 0.43 each on average; Sn2's valence shell holds 1.03 s and 1.56 p electrons, of which the p orbital along the axis of Vzz holds 0.66 electrons, and the two across it 0.45 each on average. These counts move charge from anions to cations, so they compare only between sites with like neighbours, and to about 0.03 electron. In our tests such counts followed large changes of a gradient, but not always those of about 10%. In a few test crystals an s electron was worth about +3.6 mm/s of shift, and a p electron −0.4.", "The remaining notes are on the crystal's structure and ground state.", "Its volume ends 7% smaller than in the measured structure from which it began. The calculation leaves out thermal and zero-point expansion."]}, "run_times": {"this_property": ["r²SCAN+rVV10 single point with electric field gradients (78 atoms, 60 k-points): 63 s on 16 vCPUs (Intel Xeon).", "r²SCAN+rVV10 single point (78 atoms, 60 k-points): 97 s on 16 vCPUs (Intel Xeon).", "Together these used 43 vCPU-minutes."]}}